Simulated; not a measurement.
{"formula": "C15H13ClN4O", "space_group": "P-1", "property": "relaxed structure and formation energy", "method": {"name": "r²SCAN+rVV10", "program": "dft", "known_error": "On molecular and organic crystals with hydrogen in our tests, none with a Hubbard U, it put 14 formation energies 0.1 eV per atom below their measured enthalpies, and made volumes 5% too small, on average. Its competing phases and elements may have used any of our builds. Put on one zero, their energies agreed within 0.13 meV per atom in nine of ten, but about one magnetic run in fifty ended in another state."}, "notes": ["The hull is built from a list of measured and predicted phases of these elements, in the same method. Most of those were relaxed by a learned potential and then loosely by DFT, which in a few left the potential's cell as it was.", "The formation energy leaves out zero-point energy, which matters with so much hydrogen, and in our tests those of compounds rich in N–H bonds lay 0.06 to 0.19 eV per atom below their measured enthalpies.", "The cohesive energy is relative to free atoms, and not to free molecules.", "An organic compound can lie far above the hull and still keep, since its bonds change only over high barriers.", "The groups are judged by their atoms' distances, and leave out bonds to metals.", "A label such as C1 counts that element's sites, in the structure's order.", "The formation energy is relative to graphite, H₂ molecules, O₂ molecules, N₂ molecules and Cl₂ molecules.", "Our list of phases has no other structure of this formula, so none was compared.", "In a crystal of molecules, the gap in r²SCAN+rVV10 was typically 35 to 45% narrower than by G₀W₀ in our tests."], "structure": {"cell": {"a": 7.029, "b": 7.342, "c": 14.095, "alpha": 88.55, "beta": 78.74, "gamma": 71.33}, "sites": [["C", "2i", 0.0011, 0.1709, 0.127], ["C", "2i", 0.0286, 0.0522, 0.205], ["C", "2i", 0.0703, 0.329, 0.1192], ["C", "2i", 0.1301, 0.0927, 0.2728], ["C", "2i", 0.1675, 0.3707, 0.189], ["C", "2i", 0.2009, 0.2492, 0.2658], ["C", "2i", 0.2313, 0.518, 0.5178], ["C", "2i", 0.2323, 0.547, 0.1835], ["C", "2i", 0.2322, 0.3327, 0.5422], ["C", "2i", 0.2825, 0.6291, 0.5805], ["C", "2i", 0.2839, 0.2596, 0.6284], ["C", "2i", 0.3338, 0.5576, 0.6676], ["C", "2i", 0.3341, 0.372, 0.6925], ["C", "2i", 0.3825, 0.2872, 0.783], ["C", "2i", 0.5007, 0.2211, 0.9209], ["H", "2i", 0.0342, 0.065, 0.7861], ["H", "2i", 0.0462, 0.4237, 0.0593], ["H", "2i", 0.0788, 0.8583, 0.9264], ["H", "2i", 0.1614, 0.6436, 0.1304], ["H", "2i", 0.1928, 0.5741, 0.4497], ["H", "2i", 0.1829, 0.6243, 0.2539], ["H", "2i", 0.1933, 0.2441, 0.4936], ["H", "2i", 0.2838, 0.7728, 0.5615], ["H", "2i", 0.2777, 0.279, 0.3203], ["H", "2i", 0.2877, 0.1146, 0.647], ["H", "2i", 0.3716, 0.6451, 0.7167], ["H", "2i", 0.4107, -0.0302, 0.9348], ["H", "2i", 0.5104, 0.4158, 0.0939], ["O", "2i", 0.4184, 0.7706, 0.009], ["N", "2i", 0.3457, 0.1293, 0.8134], ["N", "2i", 0.4167, 0.0913, 0.8977], ["N", "2i", 0.4577, 0.4897, 0.1593], ["N", "2i", 0.4752, 0.3504, 0.8474], ["Cl", "2i", 0.1598, 0.9484, 0.3724]], "relaxed_in": "r²SCAN+rVV10", "before_relaxation": {"source": "a measured one from the Crystallography Open Database", "space_group": "P-1", "cell": {"a": 7.182, "b": 7.42, "c": 14.33, "alpha": 88.22, "beta": 80.97, "gamma": 72.94}, "sites": [["C", "2i", 0.0028, 0.1803, 0.1244], ["C", "2i", 0.0289, 0.063, 0.1994], ["C", "2i", 0.0734, 0.3349, 0.1172], ["C", "2i", 0.1301, 0.0997, 0.2667], ["C", "2i", 0.1716, 0.3744, 0.1859], ["C", "2i", 0.2015, 0.2542, 0.2607], ["C", "2i", 0.2368, 0.5189, 0.5213], ["C", "2i", 0.2401, 0.548, 0.1809], ["C", "2i", 0.2425, 0.3376, 0.5434], ["C", "2i", 0.2794, 0.6292, 0.5847], ["C", "2i", 0.291, 0.2646, 0.6286], ["C", "2i", 0.3275, 0.5583, 0.6711], ["C", "2i", 0.3351, 0.3735, 0.6937], ["C", "2i", 0.3819, 0.2876, 0.7839], ["C", "2i", 0.4971, 0.2217, 0.9214], ["H", "2i", 0.027, 0.051, 0.7914], ["H", "2i", 0.059, 0.407, 0.068], ["H", "2i", 0.069, 0.835, 0.9248], ["H", "2i", 0.176, 0.639, 0.1304], ["H", "2i", 0.199, 0.576, 0.459], ["H", "2i", 0.201, 0.619, 0.2446], ["H", "2i", 0.213, 0.248, 0.497], ["H", "2i", 0.27, 0.753, 0.571], ["H", "2i", 0.271, 0.271, 0.3064], ["H", "2i", 0.31, 0.145, 0.6403], ["H", "2i", 0.348, 0.632, 0.7162], ["H", "2i", 0.406, 0.001, 0.9231], ["H", "2i", 0.496, 0.435, 0.1052], ["O", "2i", 0.4248, 0.7704, 0.0083], ["N", "2i", 0.3448, 0.1321, 0.8125], ["N", "2i", 0.4145, 0.0946, 0.8972], ["N", "2i", 0.4566, 0.4918, 0.1583], ["N", "2i", 0.4738, 0.3492, 0.8489], ["Cl", "2i", 0.1615, 0.9545, 0.3639]]}}, "values": {"formation_energy_eV_per_atom": -0.053, "energy_above_hull_meV_per_atom": 275, "cohesive_energy_eV_per_atom": 5.03, "band_gap_eV": 3.45, "gap_is_direct": false, "least_direct_gap_eV": 3.48, "density_g_per_cm3": 1.48, "volume_Å3_per_atom": 9.93, "magnetic_order": "none", "covalent_groups_of_non_metals_per_formula_unit": {"C15H13ClN4O": 1}, "dimensions_of_bonding": 0, "is_polar": false, "nearest_neighbours_Å": {"H–N": 1.02, "C–H": 1.08, "C–O": 1.24, "C–N": 1.31, "C–C": 1.38, "C–Cl": 1.74}, "neighbours": {"C1, C2, C3, C6, C7, C9, C10, C11 and C12": "1 H at 1.08 to 1.09 Å and 2 C at 1.38 to 1.40 Å (C–C–C 119 to 121°)", "C4": "2 C at 1.39 Å (122° apart) and 1 Cl at 1.74 Å", "C5 and C13": "3 C at 1.39 to 1.50 Å", "C8": "2 H at 1.09 and 1.10 Å (108° apart), 1 N at 1.47 Å and 1 C at 1.50 Å (N–C–C 109°)", "C14": "2 N at 1.31 and 1.38 Å and 1 C at 1.46 Å", "C15": "1 O at 1.24 Å and 2 N at 1.35 and 1.39 Å", "H1, H2, H3, H4, H5, H6, H7, H8, H9, H10 and H11": "1 C at 1.08 to 1.10 Å", "H12 and H13": "1 N at 1.02 to 1.03 Å, facing 1 O at 1.77 to 1.90 Å (N–H···O 165 to 172°)", "O": "1 C at 1.24 Å", "N1": "1 C at 1.31 Å and 1 N at 1.37 Å (C–N–N 106°)", "N2 and N3": "1 H at 1.02 to 1.03 Å, 1 C at 1.35 to 1.47 Å and 1 N at 1.37 to 1.39 Å (C–N–N 111 to 113°)", "N4": "2 C at 1.38 and 1.39 Å and 1 N at 1.39 Å", "Cl": "1 C at 1.74 Å"}, "lowest_mixture_of_other_formulas": [{"formula": "C", "share_of_atoms": 0.426}, {"formula": "NH3", "space_group": "P2_13", "share_of_atoms": 0.235, "formation_energy_eV_per_atom": -0.365, "structure_is_from": "the Materials Project"}, {"formula": "NH4Cl", "space_group": "P-43m", "share_of_atoms": 0.176, "formation_energy_eV_per_atom": -0.706, "structure_is_from": "the Materials Project"}, {"formula": "NH4CH2O2N", "space_group": "Ibam", "share_of_atoms": 0.162, "formation_energy_eV_per_atom": -0.731, "structure_is_from": "the Materials Project"}], "energy_above_that_mixture_meV_per_atom": 275}, "measured": ["Measured at an unlisted temperature: a = 7.182 Å, b = 7.420 Å, c = 14.330 Å, α = 88.22°, β = 80.97° and γ = 72.94° (Acta Crystallographica E, 2003; COD 2203017). The relaxed volume is 6.3% smaller. In the measured cell, the relaxed fractional coordinates put every atom but H within 0.13 Å of its measured place, and every H within 0.32 Å. A measured place of H is often rough, above all where it was found with X-rays, which hardly see H and put it too near the atom that it is bonded to."], "notes_on_the_results": {"notes": ["DFT reaches this structure both by itself and after a learned potential has taken the relaxation's first steps. No distortion of lower symmetry was looked for, except any that an order of spins or orbitals brings, so the crystal may be unstable against one.", "Its volume ends 6% smaller than in the measured structure from which it began. The calculation leaves out thermal and zero-point expansion.", "The strongest bonds, judged by their lengths, form separate C₁₅H₁₃ON₄Cl groups, and the shortest contact between those is H–O at 1.77 Å. Between atoms other than H it is O–N at 2.79 Å.", "No moments survive from a start with parallel spins.", "The band gap is indirect, from Γ to the zone-boundary point k = (0.5, 0, 0). The least direct gap lies at a point near k = (0.33, 0.04, −0.25). Here k is in the reciprocal axes of the conventional cell."]}, "run_times": {"relaxation_and_ground_state": ["The learned potential PET-MAD, first guess at the structure, which DFT may not use (68 atoms): 44 s on 4 vCPUs (Intel Xeon).", "r²SCAN+rVV10 single point, 2 runs (68 atoms, 18 k-points, spin-polarised): 17 to 19 s each on 16 vCPUs (AMD EPYC).", "r²SCAN+rVV10 relaxation, 4 runs (68 atoms): from 12 s (18 k-points, 2 steps) to 52 s (18 k-points, 15 steps) on 16 vCPUs (AMD EPYC), summing to 1.9 min.", "r²SCAN+rVV10 single point with band energies, 2 runs (68 atoms, 18 k-points): 21 s (bands at 52 k-points) and 27 s (bands at 73 k-points) on 16 vCPUs (AMD EPYC).", "Together these used 57 vCPU-minutes."]}}